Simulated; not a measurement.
{"formula": "Zr5O2N", "space_group": "C2/c", "property": "relaxed structure and formation energy", "method": {"name": "r²SCAN", "program": "dft", "known_error": "On compounds other than oxides and halides in our tests, it missed measured formation enthalpies by 0.06 eV per atom and volumes by 1.6% on average. Its competing phases and elements may have used one too. Put on one zero, their energies agreed within 0.13 meV per atom in nine of ten, but about one magnetic run in fifty ended in another state."}, "notes": ["A learned potential took the relaxation's first steps, and DFT finished it. No distortion of lower symmetry was looked for, except any that an order of spins or orbitals brings, so the crystal may be unstable against one.", "The hull is built from a list of measured and predicted phases of these elements, in the same method. Most of those were relaxed by a learned potential and then loosely by DFT, which in a few left the potential's cell as it was.", "In our tests the cohesive energies of 22 transition metals missed by 0.4 eV per atom on average, and a compound carries its elements' errors in proportion.", "The states at the Fermi level are averaged over about 0.1 eV.", "A label such as Zr1 counts that element's sites, in the structure's order.", "The formation energy is relative to ω-Zr (lower in r²SCAN than its usual form), O₂ molecules and N₂ molecules.", "Our list of phases has no other structure of this formula, so none was compared."], "structure": {"cell": {"a": 10.95, "b": 5.625, "c": 8.357, "beta": 110.89}, "sites": [["Zr", "4e", 0, 0.1672, 0.25], ["Zr", "8f", 0.0981, 0.3249, 0.9452], ["Zr", "8f", 0.2026, 0.163, 0.6482], ["O", "8f", 0.1005, 0.4988, 0.19], ["N", "4a", 0, 0, 0]], "relaxed_in": "r²SCAN", "before_relaxation": {"source": "a calculated one from the Alexandria database", "space_group": "C2/c", "cell": {"a": 11.009, "b": 5.667, "c": 8.398, "beta": 110.83}, "sites": [["Zr", "4e", 0, 0.1675, 0.25], ["Zr", "8f", 0.0977, 0.3239, 0.946], ["Zr", "8f", 0.2022, 0.1621, 0.6482], ["O", "8f", 0.102, 0.4992, 0.1921], ["N", "4a", 0, 0, 0]]}}, "values": {"formation_energy_eV_per_atom": -1.938, "energy_above_hull_meV_per_atom": 51, "cohesive_energy_eV_per_atom": 6.8, "band_gap_eV": 0.0, "states_at_fermi_level_per_eV_per_atom": 0.43, "unenhanced_sommerfeld_coefficient_mJ_per_K2_per_mol_of_atoms": 1.0, "density_g_per_cm3": 6.94, "volume_Å3_per_atom": 15.03, "magnetic_order": "none", "dimensions_of_bonding": 3, "is_polar": false, "nearest_neighbours_Å": {"Zr–N": 2.25, "Zr–O": 2.26}, "neighbours": {"Zr1": "2 N at 2.29 Å, 2 O at 2.31 Å and 12 Zr at 3.20 to 3.28 Å", "Zr2": "1 N at 2.25 Å, 3 O (1 at 2.26, 1 at 2.29 and 1 at 2.36 Å) and 12 Zr at 3.19 to 3.33 Å", "Zr3": "2 O at 2.29 and 2.30 Å, 1 N at 2.31 Å and 12 Zr at 3.16 to 3.33 Å", "O": "6 Zr at 2.26 to 2.36 Å", "N": "6 Zr (2 at 2.25, 2 at 2.29 and 2 at 2.31 Å)"}, "lowest_mixture_of_other_formulas": [{"formula": "Zr2N", "space_group": "P4_2/mnm", "share_of_atoms": 0.375, "formation_energy_eV_per_atom": -1.38, "structure_is_from": "the Materials Project"}, {"formula": "Zr2O", "space_group": "P-31m", "share_of_atoms": 0.375, "formation_energy_eV_per_atom": -1.985, "structure_is_from": "OQMD"}, {"formula": "ZrO", "space_group": "P-62m", "share_of_atoms": 0.25, "formation_energy_eV_per_atom": -2.905, "structure_is_by_analogy": true}], "energy_above_that_mixture_meV_per_atom": 51}, "notes_on_the_results": {"notes": ["The relaxed crystal is itself among the listed phases, one from Alexandria.", "No lower state came from starting with parallel spins."]}, "run_times": {"relaxation_and_ground_state": ["The learned potential PET-MAD, first guess at the structure, which DFT may not use (16 atoms): 17 s on 4 vCPUs (AMD EPYC).", "r²SCAN single point (16 atoms, 48 k-points, spin-polarised): 20 s on 4 vCPUs (AMD EPYC).", "r²SCAN single point, 4 runs (16 atoms): from 9 s (192 k-points, light settings) to 18 s (400 k-points) on 16 vCPUs (AMD EPYC), summing to 55 s.", "r²SCAN relaxation (16 atoms, 192 k-points, 5 steps): 15 s on 16 vCPUs (AMD EPYC).", "r²SCAN single point with band energies (16 atoms, 192 k-points, bands at 264 k-points): 18 s on 16 vCPUs (AMD EPYC).", "Together these used 26 vCPU-minutes."]}}